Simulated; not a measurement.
{"formula": "Ba2Mn3Sb2O2", "space_group": "I4/mmm", "property": "surface energy and work function", "of": {"face": "(1 0 3)", "terminations": ["BaMn, with Sb2O at 0.91 Å beneath it as cut", "MnO, with BaMn at 0.93 Å beneath it as cut"]}, "method": {"name": "r²SCAN on a slab", "program": "dft", "known_error": "In our r²SCAN tests on four faces of Fe and Ni, work functions were 0.25 to 1.0 eV too low, and Fe's mean surface energy matched measurement; other magnets' are untested."}, "notes": ["Those differ slightly, which adds to the error of any difference between the runs, and can by itself fail a check.", "The slab was started in the crystal's magnetic order, and no other was tried at the face.", "The surface stress is rough: in our test on one face of a metal, it went from 0.8 to 1.9 N/m with the mesh and the thickness.", "The moments are sizes, for each element's outermost atoms, however deep those lie. Each is within a sphere whose radius is about 0.4 of its atom's shortest bond, so a change in that bond at the face changes the value by that alone.", "The slab's two sides differ, so its energy and stress are their means, and any pair of numbers is in the order of the terminations.", "The slab is bare and stoichiometric. A learned potential (PET-OMat) chose its cut and starting positions, from which r²SCAN relaxed it, with its middle held. A reconstruction may have been missed, and no other thickness was tried.", "The values leave out spin–orbit coupling.", "The remaining notes are on the crystal's structure and ground state.", "r²SCAN can give a metal moments that are too large, or that the real one lacks, and can choose the wrong order.", "r²SCAN's large moments on Mn made several metals' volumes over 5% too large in our tests."], "caution": "The crystal's structure or ground state is in some doubt; see the notes after the results.", "values": {"mean_surface_energy_J_per_m2": 0.7, "work_function_eV": [2.14, 2.65], "mean_tensile_surface_stress_averaged_over_directions_N_per_m": 0.3, "outer_atoms_move_out_from_slab_middle_A": [{"Mn": -0.3, "Ba": -0.24}, {"Mn": -0.41, "O": -0.29}], "moment_within_spheres_of_topmost_atoms_μB": [{"Mn": 4.17}, {"Mn": 3.99}], "their_moment_within_spheres_in_the_crystal_μB": [{"Mn": 4.1}, {"Mn": 4.09}]}, "structure": {"cell": {"a": 4.337, "c": 20.983}, "sites": [["Ba", "4e", 0, 0, 0.4176], ["Mn", "2a", 0, 0, 0], ["Mn", "4d", 0, 0.5, 0.25], ["Sb", "4e", 0, 0, 0.1706], ["O", "4c", 0, 0.5, 0]], "relaxed_in": "r²SCAN", "starting_structure": "a calculated one from the Materials Project", "slab": {"atoms": 54, "thickness_A": 11.0, "surface_cell": {"a": 4.34, "b": 24.68, "gamma": 90.0}}}, "ground_state": {"method": "r²SCAN", "program": "dft", "energy_above_hull_meV_per_atom": 9, "magnetic_order": "antiferromagnetic"}, "notes_on_the_results": {"notes": ["The cut breaks 7.5 Ba–Sb (3.58 Å), 3.7 Ba–O (2.77 Å), 3.7 Mn–Mn (3.07 Å), 3.7 Mn–Sb (2.74 Å) and 1.9 Mn–O (2.16 Å) bonds per nm², for the two new faces together.", "Another cut of this face gives 0.7 J/m².", "The remaining notes are on the crystal's structure and ground state.", "In its magnetic order, a distortion shifts atoms by up to 0.01 Å, which is averaged out in the structure that is given.", "The ground state's bands, in r²SCAN, touch or overlap only slightly, and that functional can close a real gap."]}, "run_times": {"this_property": ["The learned potential PET-OMat, first guess at the structure, which DFT may not use (18 atoms): 9 s on 4 vCPUs (AMD EPYC).", "The learned potential PET-OMat, screening and relaxations of candidate slabs, 5 runs: from 42 s (at most 117 atoms, 1 face) to 4.2 min (at most 96 atoms, 12 faces) on 16 vCPUs, summing to 7.9 min.", "r²SCAN relaxation in a fixed cell, 4 runs (54 atoms, 18 k-points, spin-polarised, cell with vacuum): from 5.9 min (6 steps) to 7.9 min (7 steps) on 16 vCPUs (AMD EPYC), summing to 28 min.", "r²SCAN single point, 7 runs (spin-polarised): from 44 s (18 atoms, 702 k-points) to 5.2 min (54 atoms, 39 k-points, cell with vacuum) on 16 vCPUs (AMD EPYC), summing to 21 min.", "r²SCAN relaxation in a fixed cell (36 atoms, 45 k-points, spin-polarised, cell with vacuum, 7 steps): 31 min on 16 vCPUs (AMD EPYC).", "r²SCAN single point (36 atoms, 91 k-points, spin-polarised, cell with vacuum): 22 min on 16 vCPUs (AMD EPYC).", "Together these used 30 vCPU-hours.", "These runs were for 5 cuts of its faces together."]}}